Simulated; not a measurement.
{"formula": "Sr3LaCo2Ta2O12", "space_group": "P1", "property": "relaxed structure and formation energy", "method": {"name": "r²SCAN+U (U = 2.3 eV on Co)", "program": "dft", "known_error": "On oxides and halides with a U in our tests, it missed measured formation enthalpies by 0.03 eV per atom and volumes by 1% on average. Its competing phases and elements may have used any of our builds. Put on one zero, their energies agreed within 0.13 meV per atom in nine of ten, but about one magnetic run in fifty ended in another state."}, "notes": ["DFT took every step of the relaxation. No distortion of lower symmetry was looked for, except any that an order of spins or orbitals brings, so the crystal may be unstable against one.", "The values with spin–orbit coupling rest on a further run, with no atom moved and the spins started along c. All the others leave it out.", "The hull is built from a list of measured and predicted phases of these elements, in the same method. Most of those were relaxed by a learned potential and then loosely by DFT, which in a few left the potential's cell as it was.", "The energies of the metals with a U, and of O₂, F₂ and Cl₂, each have a shift that is fitted to measured formation enthalpies.", "A label such as Sr1 counts that element's sites, in the structure's order.", "Its gap is called direct or indirect in the zone of the magnetic cell, which is twice as large as the crystal's primitive cell and folds its bands.", "In our tests on oxides, the gap in r²SCAN with a U missed measured ones by 0.5 eV on average, and was about as often too wide as too narrow.", "r²SCAN+U can choose the wrong magnetic order, or give one to a crystal that really has none."], "caution": "Some of these results are doubtful; see the notes after them.", "values": {"formation_energy_eV_per_atom": -2.984, "energy_above_hull_meV_per_atom": 0, "band_gap_eV": 1.12, "gap_is_direct": true, "least_direct_gap_eV": 1.12, "density_g_per_cm3": 7.05, "volume_Å3_per_atom": 12.65, "magnetic_order": "antiferromagnetic", "kind_of_order_is_decided_in_this_method": false, "net_moment_μB_per_formula_unit": 0.0, "formation_energy_with_spin_orbit_eV_per_atom": -2.983, "band_gap_with_spin_orbit_eV": 1.09, "dimensions_of_bonding": 3, "is_polar": true, "nearest_neighbours_Å": {"Co–O": 1.81, "Ta–O": 1.89, "La–O": 2.43, "Sr–O": 2.48}, "neighbours": {"Sr1": "9 O at 2.48 to 3.03 Å [2 more O at 3.14 to 3.23 Å]", "Sr2 and Sr3": "10 O at 2.52 to 3.15 Å [2 more O at 3.28 to 3.34 Å]", "Sr4 and Sr5": "11 O at 2.48 to 3.20 Å [1 more O at 3.30 to 3.31 Å]", "Sr6": "12 O at 2.52 to 3.13 Å [distorted SrO₁₂ cuboctahedron]", "La1": "12 O (8 at 2.47 to 2.72 and 4 at 3.12 to 3.23 Å) [distorted LaO₁₂ cuboctahedron]", "La2": "12 O at 2.43 to 3.30 Å [distorted LaO₁₂ cuboctahedron]", "Co1 and Co2": "6 O at 2.05 to 2.14 Å [CoO₆ octahedron, angles 86 to 93°]", "Co3": "6 O at 1.91 to 2.09 Å [CoO₆ octahedron]", "Co4": "6 O (1 at 1.81 and 5 at 2.06 to 2.10 Å) [CoO₆ octahedron, uneven bonds, angles 84 to 95°]", "Ta1, Ta2, Ta3 and Ta4": "6 O at 1.89 to 2.09 Å [TaO₆ octahedron, angles 85 to 94°]", "O1": "2 Co at 1.91 and 2.06 Å (163° apart), 1 Sr at 2.55 Å and 2 La at 2.59 and 3.12 Å", "O2, O21 and O22": "1 Ta at 1.98 to 1.99 Å, 1 Co at 2.09 to 2.14 Å (Ta–O–Co 156 to 160°), 1 La at 2.43 to 2.58 Å and 2 Sr (1 at 2.52 to 2.67 and 1 at 2.94 to 3.09 Å)", "O3, O4, O5 and O10": "1 Ta at 1.95 to 1.97 Å, 1 Co at 2.05 to 2.10 Å (Ta–O–Co 159 to 164°) and 3 Sr at 2.48 to 2.85 Å", "O6, O7 and O20": "1 Ta at 1.95 to 1.99 Å, 1 Co at 2.09 to 2.11 Å (Ta–O–Co 159 to 161°), 2 Sr at 2.48 to 2.85 Å and 1 La at 2.64 to 2.85 Å", "O8 and O15": "1 Ta at 1.98 to 1.99 Å, 1 Co at 2.08 to 2.11 Å (Ta–O–Co 163 to 165°), 3 Sr (2 at 2.58 to 2.78 and 1 at 3.12 to 3.14 Å) and 1 La at 2.70 to 2.72 Å", "O9": "1 Ta at 1.97 Å, 1 Co at 2.08 Å (Ta–O–Co 166°), 3 Sr (1 at 2.65, 1 at 2.81 and 1 at 3.13 Å) and 1 La at 2.71 Å", "O11": "1 Ta at 1.92 Å, 1 Co at 2.07 Å (Ta–O–Co 159°), 1 Sr at 2.53 Å and 2 La at 2.59 and 3.15 Å", "O12": "2 Ta at 2.02 and 2.07 Å (157° apart), 1 La at 2.47 Å and 2 Sr at 2.71 and 3.02 Å", "O13 and O23": "1 Ta at 1.89 to 2.06 Å, 1 Co at 1.98 to 2.05 Å (Ta–O–Co 159 to 160°) and 4 Sr (2 at 2.52 to 2.69 and 2 at 3.03 to 3.14 Å)", "O14": "2 Ta at 1.96 and 2.09 Å (159° apart) and 3 Sr (1 at 2.52, 1 at 2.69 and 1 at 3.04 Å)", "O16, O17, O18 and O19": "1 Ta at 1.99 to 2.00 Å, 1 Co at 2.08 to 2.11 Å (Ta–O–Co 155 to 157°), 1 La at 2.46 to 2.50 Å and 2 Sr at 2.70 to 2.88 Å", "O24": "2 Co at 1.81 and 2.11 Å (160° apart) and 4 Sr (2 at 2.53 to 2.63 and 2 at 3.11 to 3.14 Å)"}, "shortest_distances_of_other_pairs_Å": {"Sr–Co": 3.26, "La–Co": 3.27, "La–Ta": 3.32, "Sr–Ta": 3.33, "Co–Co": 3.86, "Co–Ta": 3.87, "Sr–Sr": 3.9, "Sr–La": 3.91, "Ta–Ta": 3.99}, "lowest_mixture_of_other_formulas": [{"formula": "Sr2CoTaO6", "space_group": "Fm-3m", "share_of_atoms": 0.458, "formation_energy_eV_per_atom": -2.87, "structure_is_from": "the Materials Project"}, {"formula": "La3Co2TaO9", "space_group": "P2_1/c", "share_of_atoms": 0.25, "formation_energy_eV_per_atom": -3.078, "structure_is_from": "the Materials Project"}, {"formula": "Sr5Ta4O15", "space_group": "P-3c1", "share_of_atoms": 0.2, "formation_energy_eV_per_atom": -3.421, "structure_is_from": "the Materials Project"}, {"formula": "Sr4CoTaO8", "space_group": "Cmmm", "share_of_atoms": 0.058, "formation_energy_eV_per_atom": -2.949, "structure_is_by_analogy": true}, {"formula": "CoO", "space_group": "P6_3mc", "share_of_atoms": 0.033, "formation_energy_eV_per_atom": -1.233, "structure_is_from": "the Materials Project"}], "energy_above_that_mixture_meV_per_atom": -2}, "structure": {"cell": {"a": 5.649, "b": 5.674, "c": 15.781, "alpha": 89.95, "beta": 89.99, "gamma": 89.84}, "sites": [["Sr", "1a", 0, 0, 0], ["Sr", "1a", -0.0201, 0.9489, 0.7504], ["Sr", "1a", -0.0029, 0.0115, 0.5012], ["Sr", "1a", 0.4867, 0.5015, 0.9988], ["Sr", "1a", 0.4852, 0.4952, 0.5019], ["Sr", "1a", 0.494, 0.4602, 0.2497], ["La", "1a", -0.013, -0.0569, 0.2498], ["La", "1a", 0.4967, 0.4457, 0.7521], ["Co", "1a", -0.0101, 0.4775, 0.6215], ["Co", "1a", 0.4896, 0.9754, 0.8762], ["Co", "1a", 0.9942, 0.4754, 0.1287], ["Co", "1a", 0.9908, 0.4775, 0.3771], ["Ta", "1a", -0.0051, 0.4769, 0.8768], ["Ta", "1a", 0.4831, 0.974, 0.6279], ["Ta", "1a", 0.494, 0.9802, 0.1214], ["Ta", "1a", 0.4921, 0.9787, 0.3753], ["O", "1a", 0.0435, 0.4905, 0.2482], ["O", "1a", 0.0678, 0.4867, 0.7541], ["O", "1a", 0.2734, 0.2478, 0.1121], ["O", "1a", 0.201, 0.749, 0.8932], ["O", "1a", 0.278, 0.2489, 0.3872], ["O", "1a", 0.2756, 0.2465, 0.6069], ["O", "1a", 0.2633, 0.2635, 0.8924], ["O", "1a", 0.2241, 0.759, 0.1147], ["O", "1a", 0.2226, 0.7618, 0.3846], ["O", "1a", 0.2195, 0.7607, 0.6068], ["O", "1a", 0.4245, -0.0044, 0.7475], ["O", "1a", 0.4226, -0.0121, 0.2501], ["O", "1a", 0.5548, 0.9666, 0.0039], ["O", "1a", 0.5535, 0.9643, 0.4977], ["O", "1a", 0.7538, 0.1946, 0.6393], ["O", "1a", 0.7658, 0.19, 0.3536], ["O", "1a", 0.7648, 0.1937, 0.146], ["O", "1a", 0.7119, 0.6833, 0.8566], ["O", "1a", 0.696, 0.6983, 0.6439], ["O", "1a", 0.772, 0.2116, 0.858], ["O", "1a", 0.7165, 0.7168, 0.353], ["O", "1a", 0.7189, 0.7174, 0.1459], ["O", "1a", 0.9344, 0.4696, 0.0053], ["O", "1a", 0.9313, 0.4691, 0.4897]], "relaxed_in": "r²SCAN+U (U = 2.3 eV on Co)", "before_relaxation": {"source": "a calculated one from the Materials Project", "space_group": "P1", "cell": {"a": 5.711, "b": 5.716, "c": 15.946, "alpha": 90.01, "beta": 90.03, "gamma": 90.02}, "sites": [["Sr", "1a", 0, 0, 0], ["Sr", "1a", 0.0003, 0.9972, 0.7536], ["Sr", "1a", 0.0012, 0.0025, 0.5032], ["Sr", "1a", 0.499, 0.5001, 0.9973], ["Sr", "1a", 0.5002, 0.4972, 0.5059], ["Sr", "1a", 0.4997, 0.5016, 0.2527], ["La", "1a", 0.0007, 0.0166, 0.2516], ["La", "1a", 0.4962, 0.4905, 0.7546], ["Co", "1a", 0.0005, 0.4969, 0.6241], ["Co", "1a", 0.5003, 0.9986, 0.8781], ["Co", "1a", 0.9995, 0.5014, 0.132], ["Co", "1a", 0.9999, 0.501, 0.381], ["Ta", "1a", 0.0007, 0.4992, 0.8768], ["Ta", "1a", 0.4999, 0.9966, 0.6313], ["Ta", "1a", 0.5, 0.9982, 0.1241], ["Ta", "1a", 0.5005, 0.9977, 0.3774], ["O", "1a", 0.0054, 0.4841, 0.2513], ["O", "1a", 0.0178, 0.4919, 0.7537], ["O", "1a", 0.2439, 0.2341, 0.1307], ["O", "1a", 0.2442, 0.7452, 0.8768], ["O", "1a", 0.246, 0.2342, 0.3746], ["O", "1a", 0.2519, 0.238, 0.6237], ["O", "1a", 0.2547, 0.2638, 0.879], ["O", "1a", 0.2546, 0.7527, 0.1326], ["O", "1a", 0.2569, 0.7527, 0.3738], ["O", "1a", 0.2677, 0.7402, 0.6279], ["O", "1a", 0.4895, 0.0101, 0.7522], ["O", "1a", 0.4909, 0.0024, 0.2524], ["O", "1a", 0.5084, 0.9937, 0.0042], ["O", "1a", 0.5083, 0.9956, 0.5016], ["O", "1a", 0.734, 0.2541, 0.6298], ["O", "1a", 0.7444, 0.244, 0.3716], ["O", "1a", 0.7447, 0.2445, 0.1341], ["O", "1a", 0.7454, 0.7335, 0.87], ["O", "1a", 0.7479, 0.7551, 0.6318], ["O", "1a", 0.755, 0.2549, 0.8738], ["O", "1a", 0.7553, 0.7643, 0.3695], ["O", "1a", 0.7558, 0.7643, 0.1368], ["O", "1a", 0.9923, 0.5037, 0.0067], ["O", "1a", 0.9934, 0.5007, 0.4946]]}}, "notes_on_the_results": {"notes": ["The crystal's relaxation moved far from the starting structure.", "Through its 9 to 12 O, each Sr shares faces with 0 to 4 Sr, 1 to 4 La, 1 to 4 Co and 1 to 4 Ta, edges with 0 to 2 Sr, 0 to 1 La, 0 to 3 Co and 0 to 3 Ta, and corners with 5 to 10 Sr and 0 to 3 La. Through its 12 O, La1 shares faces with 6 Sr, 4 Co and 4 Ta, and corners with 6 Sr and 4 La. Through its 12 O, La2 shares faces with 5 Sr, 4 Co and 4 Ta, an edge with 1 Sr, and corners with 6 Sr and 4 La. Through their 6 O, Co1 and Co3 each share faces with 4 Sr and 2 La, edges with 2 Sr, and corners with 1 Co (Co–O–Co 160 to 163°) and 5 Ta. Through its 6 O, Co2 shares faces with 3 Sr and 2 La, edges with 3 Sr, and corners with 6 Ta. Through its 6 O, Co4 shares faces with 4 Sr and 2 La, edges with 2 Sr, and corners with 2 Co (Co–O–Co 160 to 163°) and 4 Ta. Through its 6 O, each Ta shares faces with 3 to 4 Sr and 2 La, edges with 2 to 3 Sr, and corners with 4 to 6 Co and 0 to 2 Ta (Ta–O–Ta 157 to 159°).", "Started from a learned potential's guess instead, DFT ends with 29 of the 40 atoms over 0.15 Å from the places that are given, by up to 0.51 Å for O. That is 19 meV lower for all 40 atoms together, though on another k-mesh.", "The formation energy is relative to fcc Sr (ferromagnetic in r²SCAN, unlike the real metal; the moments lower that metal by about 8 meV per Sr atom), double hcp La, Co's fitted energy, bcc Ta and O₂'s fitted energy.", "The CoO in the mixture lies 4 meV per atom below its usual form, which is in space group Fm-3m (COD 1533087).", "No other structure of this formula was found to lie lower.", "Occupations of the d shells' natural orbitals, out of 1 for each spin, with U = 2.3 eV on Co: Co1, majority 1.00, 0.99 × 3, 0.98 and minority 0.99 × 2, 0.12 × 2, 0.04; Co2, majority 1.00 × 2, 0.99 × 3 and minority 0.99, 0.98, 0.12 × 2, 0.04; Co3, majority 1.00 × 3, 0.99 × 2 and minority 0.99, 0.40, 0.20, 0.16 × 2; Co4, majority 1.00 × 3, 0.99, 0.98 and minority 0.99, 0.40, 0.20, 0.19, 0.17.", "The electrons with a U may settle in several states, and this is the lowest that a search found in this cell."]}, "run_times": {"relaxation_and_ground_state": ["The learned potential PET-OMat, first guess at the structure, which DFT may not use (40 atoms): 22 s on 4 vCPUs (AMD EPYC).", "r²SCAN+U single point, 125 runs: from 13 s (40 atoms, 36 k-points, light settings) to 36 min (80 atoms, 112 k-points, spin-polarised) on 16 vCPUs, summing to 8.6 h.", "r²SCAN+U search for the lowest filling of the orbitals, 4 runs (spin-polarised, light settings): from 59 s (80 atoms, 4 k-points) to 11 min (40 atoms, 9 k-points) on 16 vCPUs, summing to 28 min.", "r²SCAN+U relaxation, 16 runs: from 93 s (40 atoms, 36 k-points, 13 steps) to 66 min (80 atoms, 50 k-points, spin-polarised, 14 steps) on 16 vCPUs, summing to 2.9 h.", "r²SCAN+U relaxation (80 atoms, 100 k-points, spin-polarised, 9 steps): 36 min on 32 vCPUs (Intel Xeon).", "r²SCAN+U single point with band energies, 3 runs (80 atoms, spin-polarised): from 57 s (8 k-points, bands at 10 k-points) to 7.1 min (48 k-points, bands at 7 k-points) on 16 vCPUs, summing to 12 min.", "r²SCAN+U+SOC single point with band energies (80 atoms, 8 k-points, bands at 10 k-points): 12 min on 16 vCPUs (Intel Xeon).", "Together these used 217 vCPU-hours."]}}